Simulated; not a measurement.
{"formula": "C6H6AgClN4O4", "space_group": "P-1", "property": "spin–orbit splittings at the band edges", "method": {"name": "r²SCAN with spin–orbit coupling", "program": "dft", "known_error": "In our tests on 11 semiconductors with no atom heavier than tellurium, r²SCAN's split-off energies were typically 5% under the measured ones (in Carrier and Wei, arXiv:cond-mat/0403409), while its gaps are usually too narrow, and its spin splittings have had only one test against measurement (Sakano et al., arXiv:1205.3005)."}, "notes": ["The bands, and so the gap, were made self-consistent with spin–orbit coupling, with no atom moved.", "The crystal has an inversion, which with time reversal keeps every level twofold, so no band's spins are split.", "Coordinates of k are in the reciprocal axes of the conventional cell.", "The remaining notes are on the crystal's structure and ground state.", "r²SCAN+rVV10 puts Cu's and Ag's filled d levels too high, so such a compound's gap is typically 0.6 to 1.1 eV too narrow, and can close."], "values": {"r²SCAN_gap_without_the_coupling_eV": 3.81, "r²SCAN_gap_with_the_coupling_eV": 3.8, "valence_top_at": "near k = (0.12, −0.46, 0)", "conduction_bottom_at": "zone-boundary point k = (0, 0, 0.5)", "valence_spin_splitting_meV": 0, "valence_spin_splitting_coefficient_α_eV_Å": 0, "conduction_spin_splitting_meV": 0, "conduction_spin_splitting_coefficient_α_eV_Å": 0}, "structure": {"cell": {"a": 6.6, "b": 7.621, "c": 9.976, "alpha": 82.27, "beta": 74.84, "gamma": 78.73}, "sites": [["Ag", "2i", 0.2459, 0.045, 0.252], ["C", "2i", 0.2373, 0.1036, 0.5588], ["C", "2i", 0.2399, 0.9888, 0.948], ["C", "2i", 0.26, 0.8299, 0.6662], ["C", "2i", 0.2491, 1.0081, 0.688], ["C", "2i", 0.2602, 0.0774, 0.8133], ["C", "2i", 0.2971, 0.2468, 0.8269], ["O", "2i", 0.0801, 0.4186, 0.3008], ["O", "2i", 0.1873, 0.7018, 0.2226], ["O", "2i", 0.344, 0.5069, 0.3875], ["O", "2i", 0.424, 0.4347, 0.1541], ["N", "2i", 0.2426, 0.9917, 0.4657], ["N", "2i", 0.2564, 0.8262, 0.5329], ["N", "2i", 0.261, 0.0963, 0.0365], ["N", "2i", 0.2952, 0.2527, 0.9611], ["H", "2i", 0.2107, 0.8542, 0.9852], ["H", "2i", 0.2257, 0.2461, 0.529], ["H", "2i", 0.2659, 0.7166, 0.4818], ["H", "2i", 0.2755, 0.7084, 0.7343], ["H", "2i", 0.3338, 0.3492, 1.0066], ["H", "2i", 0.3244, 0.3601, 0.7513], ["Cl", "2i", 0.2565, 0.5162, 0.2663]], "relaxed_in": "r²SCAN+rVV10", "starting_structure": "a measured one from the Crystallography Open Database"}, "ground_state": {"method": "r²SCAN+rVV10", "program": "dft", "energy_above_hull_meV_per_atom": 611, "magnetic_order": "none"}, "notes_on_the_results": {"notes": ["Without the coupling, neither edge is a threefold level that lies clear of the other bands, so no split-off energy is given.", "The remaining notes are on the crystal's structure and ground state.", "Its volume ends 7% smaller than in the measured structure from which it began. The calculation leaves out thermal and zero-point expansion."]}, "run_times": {"this_property": ["r²SCAN single point, 2 runs (44 atoms): 9 s (18 k-points) and 18 s (90 k-points) on 16 vCPUs (AMD EPYC).", "r²SCAN single point with band energies, 3 runs (44 atoms, 18 k-points): from 9 s (bands at 15 k-points) to 24 s (bands at 114 k-points) on 16 vCPUs (AMD EPYC), summing to 50 s.", "r²SCAN+SOC single point with band energies (44 atoms, 18 k-points, with a search for the band edges over many further k-points): 32 s on 16 vCPUs (AMD EPYC).", "Together these used 29 vCPU-minutes."]}}